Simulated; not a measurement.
{"formula": "RbAuI3", "space_group": "C2/m", "property": "the gap and the moments in HISS, a hybrid with two range separations", "method": {"name": "a middle-range hybrid, starting from the crystal as relaxed in r²SCAN+rVV10", "program": "dft", "run_in": "HISS", "in_general": "HISS has exact exchange only at middle range (Lucero et al., 2012). Spin–orbit coupling and zero-point motion are left out. Allowing for those, in our tests it usually beat HSE06 in main-group semiconductors above 1.5 eV (tetrahedral ones mostly within 0.3), copper and silver halides, and wide-gap ionic crystals, though there it stays too narrow. Narrower gaps were too wide, and transition-metal oxides' by up to 3 eV. The DFT code gives the levels and the moments, and our own scripts find the band edges among them.", "caveats": ["Spin–orbit coupling, which is left out, may narrow this gap. In our tests on 207 iodides, pooled over methods from PBE and r²SCAN to hybrids and G₀W₀, it took 0.2 eV off the gap in the median, and up to 0.5.", "The authors of HISS fitted its three parameters partly to the band gaps of a small set of solids, and this crystal may have been among them."]}, "notes": ["The DFT code calculated the crystal as relaxed in r²SCAN+rVV10, with no atom moved, in HISS, which has exact exchange only at middle range, on PBE: at most 36%, where two electrons are 0.8 Å apart, and none where they meet or are far apart."], "values": {"band_gap_by_HISS_in_eV": 1.01, "excess_of_the_least_direct_gap_over_the_band_gap_by_HISS_in_eV": 0.08}, "structure": {"cell": {"a": 13.411, "b": 7.923, "c": 8.559, "beta": 119.11}, "sites": [["Rb", "4i", 0.2265, 0, 0.7223], ["Au", "2a", 0, 0, 0], ["Au", "2d", 0, 0.5, 0.5], ["I", "4i", 0.2221, 0, 0.1485], ["I", "8j", 0.0355, 0.2625, 0.3094]], "relaxed_in": "r²SCAN+rVV10", "starting_structure": "a measured one from the Crystallography Open Database"}, "notes_on_the_results": {"notes": ["Band gap (HISS): 1.01 eV, indirect, from a point near k = (0.67, 0, −0.44) to a point near k = (0, 0.5, 0). The least direct gap is 1.09 eV, at a point near k = (0.01, 0.48, 0). Spin–orbit coupling, which is left out, may narrow this gap. In our tests on 207 iodides, pooled over methods from PBE and r²SCAN to hybrids and G₀W₀, it took 0.2 eV off the gap in the median, and up to 0.5. r²SCAN+rVV10's own gap is 0.58 eV, and its least direct gap is 0.65 eV. Here k is in the reciprocal axes of the conventional cell."]}, "run_times": {"this_calculation": ["HISS single point with band energies (10 atoms, 48 k-points, bands at 9 k-points): 2.6 min on 32 vCPUs (AMD EPYC)."]}}